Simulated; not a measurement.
{"material": "amorphous Ge₄₄Si₂₆Se₃₀", "nominal_atomic_percent": {"Ge": 44.0, "Se": 30.0, "Si": 26.0}, "how_its_cells_were_made": "A learned potential (a NEP) cooled 6 melts of about 100 atoms (starting temperature 1200 K) at 0.7 K/ps, under 0.3 GPa, and another, PET-MAD, annealed them. VASP, in r²SCAN+rVV10 without spin, then relaxed each glass's atoms and volume at 0 K. The melts were cooled under a load, which was chosen to bring six trial glasses near their measured densities. So fast a quench leaves more disorder than a real glass has, and the composition may really crystallise or unmix.", "cells": 6, "density": {"method": "The volume that VASP's r²SCAN+rVV10 gave after the learned potential's quench.", "known_error": "It was about 4% under the measured density in 32 chalcogenide glasses and films.", "g_per_cm3": 4.32}, "thermal_conductivity": {"method": "Calculated by the harmonic theory of Allen and Feldman, in r²SCAN+rVV10 without spin, by our plane-wave PAW DFT code. That relaxed each cell's atoms again at its volume, to 0.003 eV/Å, and found its force constants by perturbation theory, at 300 eV and Γ. They were interpolated to 4×4×4 wavevectors, with the long-ranged forces of the Born charges. Those forces are left out in cells 2, 4 and 6, and the levels there are smeared by 0.05 eV. A mode's diffusivity sums its couplings to the others by the heat flux, and we gave that sum's delta function a Gaussian's standard deviation of 0.56 to 0.58 meV, which is four spacings of the lower half of the modes. The modes have Bose–Einstein statistics, and the structure is frozen at every temperature. Anharmonicity, the long free paths of sound waves, any electrons' heat and a film's interfaces are left out.", "known_error": "It usually reads low, and it failed its check on changes. For about 35 chalcogenide glasses and films at room temperature, it gave a median of about 0.75 of the measured value, and 0.6 to 1.15 for eight in ten. Most bulk selenides read about 0.7, as did Ge₂Sb₂Te₅, the best-measured film, while one laboratory's films and two Te-rich glasses mostly read high. It followed the changes among bulk Ge–Ga–Se glasses, but among like tellurides it did worse than assuming none. Other temperatures are unchecked, and many such glasses soften or crystallise below 600 K.", "numerical_tests": "In tests on about ten chalcogenide cells, another k-point moved the value at 300 K by up to 4%, and the recommended 500 eV by about 1% at most. Leaving out the Born charges' forces lowered it by 2 to 6%. VASP's force constants, with our own sum, gave 7% more in one cell. Twice the atoms moved GeSe₂'s by −1 ± 3%.", "at_300_k_w_per_m_k": 0.256, "its_standard_error_over_the_cells": 0.003, "by_cell_at_300_k_w_per_m_k": {"1": 0.258, "2": 0.264, "3": 0.247, "4": 0.263, "5": 0.244, "6": 0.262}, "thermal_diffusivity_at_300_k_mm2_per_s": 0.165, "by_temperature_w_per_m_k": {"100 K": 0.215, "150 K": 0.238, "200 K": 0.248, "250 K": 0.253, "300 K": 0.256, "400 K": 0.259, "500 K": 0.261, "600 K": 0.262}, "notes_on_the_results": {"cautions": ["Cell 4: Its response to a field was very uneven, or off by over 10% by the program's estimate, so it was run again without the field."]}}, "minimum_thermal_conductivity": {"method": "Cahill and Pohl's formula, for comparison, with the speeds of sound from Voigt's averages of VASP's r²SCAN+rVV10 elastic constants. For those a learned potential proposed how the ions follow a strain.", "known_error": "It reads high. For about 35 chalcogenides, the value at 300 K was a median 1.3 times the measured one, and 1.1 to 2.1 for eight in ten. Such cells' Young's moduli average about 14% under the measured ones, so the speeds are probably a little low.", "longitudinal_and_transverse_speeds_km_per_s": [4.09, 2.38], "at_300_k_w_per_m_k": 0.56, "at_high_temperature_w_per_m_k": 0.59}, "thermodynamics": {"method": "Our harmonic sums over the same r²SCAN+rVV10 modes of our DFT code, at constant volume.", "known_error": "They weren't checked against measurements. They leave out anharmonicity, expansion, the glass transition and the configurational entropy.", "heat_capacity_j_per_g_k": {"100 K": 0.226, "150 K": 0.288, "200 K": 0.324, "250 K": 0.346, "300 K": 0.359, "400 K": 0.374, "500 K": 0.382, "600 K": 0.386}, "vibrational_entropy_at_300_k_j_per_k_and_mole_of_atoms": 32.9, "zero_point_energy_mev_per_atom": 37.2}, "vibrations": {"method": "Our sums over the same harmonic r²SCAN+rVV10 modes and Allen–Feldman diffusivities of our DFT code, with the cells pooled. A participation ratio is 1 where all atoms share a mode's energy equally.", "known_error": "They weren't checked against measurements. In four cells of various glasses, VASP's wavenumbers agreed within about 5 cm⁻¹ (root mean square). So small a cell describes the lowest band poorly, and overstates a localised mode's participation ratio.", "columns": ["per cent of the modes", "their mean diffusivity in mm²/s", "per cent of the conductivity at 300 K", "their mean participation ratio at Γ", "per cent of the infrared intensity at Γ, by the Born charges of cells 1, 3 and 5"], "by_wavenumber_per_cm": {"0 to 50": [5.9, 0.529, 20.9, 0.25, 1.1], "50 to 100": [22.3, 0.279, 41.1, 0.42, 6.8], "100 to 150": [17.1, 0.182, 20.3, 0.41, 9.2], "150 to 200": [10.5, 0.136, 9.0, 0.32, 11.6], "200 to 250": [12.8, 0.069, 5.4, 0.24, 15.4], "250 to 300": [8.9, 0.028, 1.5, 0.13, 11.6], "300 to 350": [4.4, 0.013, 0.3, 0.06, 7.4], "350 to 400": [8.3, 0.022, 0.9, 0.07, 15.6], "400 to 450": [6.7, 0.016, 0.5, 0.06, 12.5], "450 to 500": [2.5, 0.005, 0.1, 0.04, 6.3], "500 to 550": [0.5, 0.001, 0.0, 0.03, 2.4]}}, "dielectric_response": {"method": "Perturbation theory in r²SCAN+rVV10 by our DFT code, on one shifted k-point, with the ions' part from the harmonic modes at Γ. One soft mode can dominate that part in a cell, so these are medians over cells 1, 3 and 5.", "known_error": "These weren't checked against measurements, and defect levels in a quenched cell's gap can inflate them. In 99 chalcogenide cells the electronic constant was a median 6% above that of a method in VASP, and the static one 9%. In cells 1, 3 and 5, the program warned that the k-points may be too few for this response.", "electronic_dielectric_constant": 14.6, "static_dielectric_constant": 19.5, "mean_born_charges_e": {"Ge": 0.77, "Se": -1.94, "Si": 0.99}}, "run_times": ["r²SCAN+rVV10 relaxation, perturbation theory with a field and Allen–Feldman sums in our DFT code, 4 runs (100 atoms): 560 to 721 s each on 16 vCPUs (AMD EPYC).", "r²SCAN+rVV10 relaxation, perturbation theory and Allen–Feldman sums in our DFT code, 3 runs (100 atoms): 551 to 635 s each on 16 vCPUs (AMD EPYC)."]}